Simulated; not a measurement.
{"formula": "C13H9N3O", "space_group": "Cc", "property": "Bader charges", "method": {"name": "r²SCAN+rVV10, with Bader's analysis of the density", "program": "our DFT code", "known_error": "In our tests on over 100 crystals, our DFT code's and VASP's mean charges of an element differed by 0.01 e in the median, and by about 0.3 e at most, in perchlorates, where our DFT code's match a calculation with all the electrons."}, "notes": ["Sites are numbered by element in the order of the structure's list, and are given only where an element's atoms differ by 0.05 e or more.", "A Bader charge is not an oxidation state: in a salt it's usually smaller, and in an alloy it also counts how the atoms share the space.", "Our own script averages the atoms' charges, and gives any maximum of the density on a bond between two like atoms of a non-metal or metalloid to those atoms."], "caution": "The crystal's structure or ground state is in some doubt; see the notes after the results.", "structure": {"cell": {"a": 6.312, "b": 10.433, "c": 15.534, "beta": 90.27}, "sites": [["C", "4a", 0, -0.0066, 0], ["C", "4a", 0.0277, 0.0256, 0.7542], ["C", "4a", 0.0712, 0.251, 0.0385], ["C", "4a", 0.0708, 0.1543, 0.7727], ["C", "4a", 0.1658, 0.0714, 0.2827], ["C", "4a", 0.1783, 0.0273, 0.0467], ["C", "4a", 0.2169, 0.1568, 0.0649], ["C", "4a", 0.2492, 0.1854, 0.82], ["C", "4a", 0.3402, 0.4935, 0.7086], ["C", "4a", 0.3443, 0.0393, 0.3293], ["C", "4a", 0.3566, 0.4128, 0.4717], ["C", "4a", 0.3875, 0.0895, 0.8487], ["C", "4a", 0.3937, 0.2835, 0.4928], ["H", "4a", 0.1051, 0.3501, 0.0543], ["H", "4a", 0.1298, 0.1707, 0.2685], ["H", "4a", 0.2887, 0.0448, 0.5695], ["H", "4a", 0.2833, 0.2842, 0.837], ["H", "4a", 0.2806, 0.2123, 0.4714], ["H", "4a", 0.4518, 0.1122, 0.3526], ["H", "4a", 0.4836, 0.1265, 0.1244], ["H", "4a", 0.4678, 0.3938, 0.9846], ["H", "4a", 0.464, 0.2724, 0.2494], ["O", "4a", 0.3889, 0.1975, 0.1073], ["N", "4a", 0.0622, 0.3674, 0.3965], ["N", "4a", 0.184, 0.4553, 0.4237], ["N", "4a", 0.185, 0.468, 0.6726]], "relaxed_in": "r²SCAN+rVV10", "starting_structure": "a measured one from the Crystallography Open Database"}, "values": {"mean_charges_e": {"C": 0.18, "H": 0.15, "O": -1.22, "N": -0.81}, "charges_of_unlike_sites_e": {"C1": -0.02, "C2": 0.1, "C3": -0.01, "C4": 0.0, "C5": 0.0, "C6": -0.02, "C7": 0.58, "C8": -0.02, "C9": 0.94, "C10": 0.0, "C11": 0.42, "C12": 0.4, "C13": -0.03, "H1": 0.08, "H2": 0.08, "H3": 0.06, "H4": 0.08, "H5": 0.09, "H6": 0.09, "H7": 0.64, "H8": 0.09, "H9": 0.09, "N1": -0.54, "N2": -0.56, "N3": -1.33}, "mean_basin_volumes_Å3": {"C": 10.3, "H": 5.6, "O": 17.2, "N": 16.6}}, "ground_state": {"method": "r²SCAN+rVV10", "program": "our DFT code", "energy_above_hull_meV_per_atom": 294, "magnetic_order": "none"}, "notes_on_the_results": {"notes": ["The basins leave out 2% of the cell, where the density is under 0.001 electrons per bohr³.", "The remaining notes are on the crystal's structure and ground state.", "Its volume ends 8% smaller than in the measured structure from which it began. The calculation leaves out thermal and zero-point expansion.", "In our tests on crystals of molecules, so narrow a gap in r²SCAN+rVV10 was typically 25 to 40% narrower than HSE06's, which may itself be too narrow."]}, "run_times": {"this_property": ["Our DFT code, r²SCAN+rVV10 single point with Bader charges (52 atoms, 72 k-points): 25 s on 16 vCPUs (AMD EPYC)."]}}